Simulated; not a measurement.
{"formula": "Sr2CdWO6", "space_group": "P2_1/c", "property": "phonon spectrum", "method": {"name": "harmonic phonons by finite displacements in r²SCAN", "program": "The DFT code for the forces and phonopy 4.13 for the interpolation, with our own scripts for the force constants and sums", "known_error": "In our tests of r²SCAN on insulators without moments, the highest optical frequency at Γ, without any longitudinal shift, was typically 1.3% from the measured one (91 crystals) and the entropy at 298 K 1.2% (62), with nine in ten within about 6 and 4%, but one soft polar mode was 30% too low."}, "notes": ["The force constants are from frozen waves at 8 distinct wavevectors, on a superlattice that is at least 11 Å across.", "The LO–TO splitting is from Born charges and ε∞ found by perturbation theory with r²SCAN.", "The sums over the modes are given whether or not the crystal survives to each temperature, and leave out anharmonicity and thermal expansion.", "An instability between the calculated wavevectors could be missed, as could a weak one to a uniform strain.", "The Debye temperature is that of a Debye spectrum with the same mean frequency, and can lie far from the usual one, which rests on the sound waves.", "The dispersion's lines are in the reciprocal axes of the conventional cell, and run from Γ up to the wave that doubles the primitive cell. A point with * is interpolated, which is least sure for the lowest branches, and can make a real mode imaginary. At ζ = 0 the longitudinal modes have their shift for that direction.", "Wavevectors q are in the reciprocal axes of the conventional cell.", "The values leave out spin–orbit coupling.", "The remaining notes are on the crystal's structure and ground state.", "In a wide-gap oxide of Ti, V, Nb, Ta, Mo or W, the gap in r²SCAN is typically 0 to 15% below the measured edge of absorption, by our tests.", "With spin–orbit coupling a gap in r²SCAN is usually too narrow, so it needn't be nearer the real one than the gap without."], "values": {"has_imaginary_modes": false, "highest_frequency_cm-1": 816, "optical_frequencies_at_gamma_cm-1": [74, 87, 95, 98, 103, 106, 110, 111, 112, 124, 128, 139, 140, 142, 154, 155, 156, 158, 161, 175, 176, 179, 180, 185, 205, 233, 245, 249, 251, 258, 261, 287, 291, 302, 319, 327, 371, 375, 391, 410, 428, 435, 436, 442, 461, 555, 557, 562, 565, 567, 578, 578, 582, 599, 702, 804, 816], "frequencies_at_zone_boundary_cm-1": {"q = (0, 0, 1/2)": [54, 54, 57, 57, 92, 92, 106, 106, 108, 108, 120, 120, 126, 126, 133, 133, 144, 144, 153, 153, 166, 166, 180, 180, 184, 184, 190, 190, 245, 245, 250, 250, 260, 260, 295, 295, 326, 326, 349, 349, 412, 412, 426, 426, 434, 434, 450, 450, 558, 558, 563, 563, 571, 571, 587, 587, 718, 718, 811, 811], "q = (1/2, 1/2, 1/2)": [61, 61, 78, 78, 87, 87, 93, 93, 98, 98, 103, 103, 109, 109, 120, 120, 134, 134, 162, 162, 171, 171, 176, 176, 195, 195, 205, 205, 242, 242, 250, 250, 268, 268, 303, 303, 351, 351, 369, 369, 391, 391, 421, 421, 434, 434, 463, 463, 566, 566, 567, 567, 575, 575, 598, 598, 698, 698, 805, 805], "q = (0, 1/2, 1/2)": [66, 66, 68, 68, 77, 77, 92, 92, 99, 99, 103, 103, 142, 142, 146, 146, 157, 157, 162, 162, 164, 164, 169, 169, 187, 187, 203, 203, 237, 237, 252, 252, 266, 266, 302, 302, 320, 320, 338, 338, 410, 410, 418, 418, 430, 430, 461, 461, 517, 517, 529, 529, 602, 602, 610, 610, 729, 729, 810, 810], "q = (1/2, 0, 0)": [66, 67, 68, 75, 78, 84, 89, 90, 96, 99, 100, 116, 135, 137, 138, 143, 147, 153, 157, 164, 165, 167, 169, 171, 185, 185, 194, 207, 228, 228, 250, 260, 264, 272, 286, 296, 321, 326, 333, 335, 398, 404, 426, 426, 434, 436, 469, 469, 511, 522, 528, 529, 595, 599, 610, 615, 725, 728, 811, 811], "q = (0, 1/2, 0)": [69, 69, 74, 74, 84, 84, 88, 88, 100, 100, 116, 116, 118, 118, 138, 138, 142, 142, 165, 165, 169, 169, 172, 172, 197, 197, 200, 200, 241, 241, 247, 247, 282, 282, 306, 306, 332, 332, 341, 341, 400, 400, 420, 420, 439, 439, 454, 454, 528, 528, 562, 562, 585, 585, 606, 606, 718, 718, 809, 809], "q = (1/2, 0, 1/2)": [69, 69, 73, 73, 84, 84, 94, 94, 98, 98, 110, 110, 125, 125, 136, 136, 147, 147, 155, 155, 166, 166, 183, 183, 188, 188, 190, 190, 240, 240, 255, 255, 264, 264, 291, 291, 326, 326, 357, 357, 398, 398, 416, 416, 452, 452, 455, 455, 517, 517, 574, 574, 584, 584, 600, 600, 717, 717, 810, 810], "q = (1/2, 1/2, 0)": [71, 71, 74, 74, 83, 83, 90, 90, 97, 97, 100, 100, 107, 107, 119, 119, 153, 153, 165, 165, 173, 173, 178, 178, 191, 191, 201, 201, 238, 238, 266, 266, 276, 276, 300, 300, 344, 344, 375, 375, 382, 382, 411, 411, 447, 447, 455, 455, 539, 539, 574, 574, 581, 581, 601, 601, 708, 708, 806, 806]}, "dispersion_cm-1": {"(ζ, 0, 0)": {"ζ = 0": [0, 0, 0, 74, 88, 95, 98, 103, 106, 110, 111, 112, 126, 128, 139, 140, 142, 154, 155, 158, 159, 175, 176, 179, 180, 182, 202, 205, 233, 245, 249, 254, 259, 261, 287, 292, 302, 325, 371, 375, 391, 410, 428, 435, 436, 438, 442, 461, 555, 560, 562, 565, 567, 578, 579, 599, 702, 725, 804, 816], "ζ = 1/4*": [49, 52, 75, 81, 85, 90, 93, 97, 102, 105, 112, 114, 118, 126, 131, 135, 140, 148, 160, 162, 163, 167, 168, 181, 190, 192, 200, 202, 230, 243, 252, 255, 260, 267, 287, 294, 315, 331, 353, 356, 399, 399, 419, 431, 435, 451, 457, 458, 524, 536, 549, 564, 585, 588, 593, 599, 717, 729, 806, 815], "ζ = 1/2": [66, 67, 68, 75, 78, 84, 89, 90, 96, 99, 100, 116, 135, 137, 138, 143, 147, 153, 157, 164, 165, 167, 169, 171, 185, 185, 194, 207, 228, 228, 250, 260, 264, 272, 286, 296, 321, 326, 333, 335, 398, 404, 426, 426, 434, 436, 469, 469, 511, 522, 528, 529, 595, 599, 610, 615, 725, 728, 811, 811]}, "(0, ζ, 0)": {"ζ = 0": [0, 0, 0, 75, 87, 97, 98, 103, 106, 110, 111, 112, 124, 128, 139, 141, 142, 155, 156, 158, 161, 169, 175, 176, 179, 185, 202, 205, 233, 245, 249, 251, 258, 261, 291, 293, 319, 327, 363, 375, 391, 410, 410, 435, 436, 436, 442, 461, 555, 557, 565, 567, 577, 578, 582, 599, 702, 720, 804, 816], "ζ = 1/4*": [38, 43, 67, 79, 83, 88, 96, 97, 101, 112, 113, 114, 121, 124, 126, 129, 147, 151, 157, 164, 168, 170, 173, 179, 180, 194, 200, 207, 234, 243, 250, 253, 267, 273, 297, 299, 323, 327, 354, 370, 379, 414, 415, 424, 437, 439, 449, 458, 536, 543, 559, 563, 581, 589, 598, 603, 709, 720, 804, 815], "ζ = 1/2": [69, 69, 74, 74, 84, 84, 88, 88, 100, 100, 116, 116, 118, 118, 138, 138, 142, 142, 165, 165, 169, 169, 172, 172, 197, 197, 200, 200, 241, 241, 247, 247, 282, 282, 306, 306, 332, 332, 341, 341, 400, 400, 420, 420, 439, 439, 454, 454, 528, 528, 562, 562, 585, 585, 606, 606, 718, 718, 809, 809]}, "(0, 0, ζ)": {"ζ = 0": [0, 0, 0, 74, 88, 95, 99, 103, 106, 110, 111, 112, 128, 133, 139, 140, 142, 154, 155, 156, 158, 175, 176, 179, 180, 185, 200, 205, 233, 245, 249, 251, 259, 261, 287, 301, 302, 326, 371, 373, 391, 410, 422, 428, 435, 436, 442, 461, 555, 559, 562, 565, 567, 578, 580, 599, 702, 729, 804, 816], "ζ = 1/4*": [29, 31, 56, 70, 78, 92, 100, 103, 104, 116, 116, 122, 124, 134, 137, 139, 143, 145, 153, 153, 159, 175, 178, 178, 183, 184, 194, 200, 237, 245, 250, 255, 256, 261, 289, 300, 309, 328, 359, 363, 402, 413, 423, 428, 434, 438, 442, 458, 556, 560, 561, 565, 568, 576, 582, 595, 707, 726, 806, 815], "ζ = 1/2": [54, 54, 57, 57, 92, 92, 106, 106, 108, 108, 120, 120, 126, 126, 133, 133, 144, 144, 153, 153, 166, 166, 180, 180, 184, 184, 190, 190, 245, 245, 250, 250, 260, 260, 295, 295, 326, 326, 349, 349, 412, 412, 426, 426, 434, 434, 450, 450, 558, 558, 563, 563, 571, 571, 587, 587, 718, 718, 811, 811]}}, "density_of_states": {"bin_width_cm-1": 50, "percent_of_modes": [1, 14, 14, 16, 6, 8, 6, 4, 8, 3, 4, 7, 2, 0, 3, 0, 3]}, "mean_frequency_cm-1": 303, "mean_frequency_by_element_cm-1": {"Sr": 131, "Cd": 140, "W": 190, "O": 405}, "debye_temperature_of_the_mean_frequency_K": 580, "widest_gap_cm-1": 83, "branch_groups": [{"branches": 28, "range_cm-1": [0, 207], "kinetic_energy_percent": {"Sr": 40, "O": 24, "Cd": 21, "W": 15}}, {"branches": 20, "range_cm-1": [228, 469], "kinetic_energy_percent": {"O": 88}}, {"branches": 8, "range_cm-1": [511, 615], "kinetic_energy_percent": {"O": 97}}, {"branches": 2, "range_cm-1": [698, 732], "kinetic_energy_percent": {"O": 95}}, {"branches": 2, "range_cm-1": [804, 816], "kinetic_energy_percent": {"O": 100}}], "zero_point_energy_meV_per_atom": 56.3, "vibrational_free_energy_meV_per_atom": {"50 K": 56, "100 K": 53, "200 K": 41, "298 K": 20, "600 K": -83, "1000 K": -275}, "vibrational_entropy_J_per_K_mol_atoms": {"50 K": 2.2, "100 K": 7.3, "200 K": 16.9, "298 K": 24.3, "600 K": 39.8, "1000 K": 52.1}, "isochoric_heat_capacity_J_per_K_mol_atoms": {"50 K": 4.7, "100 K": 10.5, "200 K": 17.0, "298 K": 20.3, "600 K": 23.5, "1000 K": 24.4}, "isochoric_specific_heat_at_298_K_J_per_g_K": 0.357, "mean_on_site_force_constant_N_per_m": {"Sr": 109, "Cd": 152, "W": 594, "O": 190}, "rms_displacement_along_one_axis_at_298_K_Å": {"Sr": 0.091, "Cd": 0.076, "W": 0.062, "O": 0.096}, "rms_displacement_along_one_axis_at_0_K_Å": {"Sr": 0.042, "Cd": 0.036, "W": 0.027, "O": 0.06}, "rms_displacement_by_axis_at_298_K_Å": {"Sr": {"a": 0.091, "b": 0.091, "c": 0.09}, "Cd": {"a": 0.077, "b": 0.075, "c": 0.074}, "W": {"a": 0.062, "b": 0.062, "c": 0.061}, "O": {"a": 0.095, "b": 0.097, "c": 0.096}}}, "measured": ["The measured highest Raman-active phonon that isn't an LO mode is 824 cm⁻¹, by Raman scattering (Andrews et al., Dalton Transactions, 2015).", "A measured frequency includes anharmonicity, which a harmonic one leaves out, and a mode that the measurement doesn't see can lie higher.", "Measured: highest zone-centre phonon 824 cm⁻¹ (powder, Raman)."], "structure": {"cell": {"a": 5.734, "b": 5.853, "c": 9.958, "beta": 125.19}, "sites": [["Sr", "4e", 0.2394, 0.0436, 0.7486], ["Cd", "2a", 0, 0, 0], ["W", "2d", 0.5, 0, 0.5], ["O", "4e", 0.1907, 0.187, 0.4609], ["O", "4e", 0.2702, 0.7314, 0.4531], ["O", "4e", 0.3536, 0.0266, 0.2718]], "relaxed_in": "r²SCAN", "starting_structure": "a calculated one from the Materials Project"}, "ground_state": {"method": "r²SCAN", "program": "dft", "energy_above_hull_meV_per_atom": 0, "magnetic_order": "none"}, "notes_on_the_results": {"notes": ["The optical frequencies at Γ are without the shift of the longitudinal modes, which takes none above the highest.", "The zone's boundary is listed only where a wave doubles the cell. The softest mode there has 33% of its kinetic energy on W, 30% on Sr, 21% on Cd and 16% on O, and moves the atoms mostly along a."]}, "run_times": {"this_property": ["r²SCAN single point, 37 runs (20 atoms, 32 k-points): 19 to 26 s each on 4 vCPUs (AMD EPYC), summing to 14 min.", "r²SCAN single point, 108 runs (40 atoms, 16 k-points): 13 to 19 s each on 16 vCPUs (AMD EPYC), summing to 27 min.", "r²SCAN DFPT permittivity and Born charges with their ground state (20 atoms, 36 k-points, further k-points of its own for the field's response): 33 s on 4 vCPUs (Intel Xeon 6975P-C).", "phonopy, phonon spectrum and thermal properties from given force constants (20 atoms): 6 s on 4 vCPUs (AMD EPYC).", "phonopy, phonon density of states from given force constants (20 atoms): 3 s on 4 vCPUs (AMD EPYC).", "phonopy, phonon dispersion from given force constants (20 atoms): 2 s on 4 vCPUs (AMD EPYC).", "Together these used 8.3 vCPU-hours."]}}